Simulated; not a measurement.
{"formula": "KGdS2", "space_group": "R-3m", "property": "surface energy and band edges", "of": {"face": "(1 0 -1 4)", "termination": "S, with KGd at 0.17 Å beneath it as cut"}, "method": {"name": "r²SCAN+rVV10 on a slab, with HSE06 for the band edges that are marked so", "program": "dft", "known_error": "Magnets with a gap are untested, and on ten faces of other crystals ionisation energies were on average 0.8 eV too low in r²SCAN and 0.4 eV off in HSE06, and up to 1.7 and 1.1 too low."}, "notes": ["The slab was started in the crystal's magnetic order, and no other was tried at the face.", "The band edges are the crystal's own, and leave out the face's states in the gap.", "The moments are sizes, for each element's outermost atoms, however deep those lie. Each is within a sphere whose radius is about 0.4 of its atom's shortest bond, so a change in that bond at the face changes the value by that alone.", "The cut breaks 5.7 Gd–S (2.79 Å) and 5.7 K–S (3.18 Å) bonds per nm², for the two new faces together.", "The slab's atoms weren't shaken in DFT, so any distortion that orders the orbitals at the face may have been missed. In our tests with a U on six faces whose ions have a choice of orbitals, shaking lowered two surface energies, by 12 and 23%.", "The slab is bare and stoichiometric. A learned potential (PET-OMat, with Tb for Gd) chose its cut and starting positions, from which r²SCAN+rVV10 relaxed it, with its middle held. A reconstruction may have been missed.", "The remaining notes are on the crystal's structure and ground state.", "The gap in r²SCAN+rVV10 is typically 20 to 30% too narrow, by our tests.", "r²SCAN+rVV10 can choose the wrong magnetic order, or give one to a crystal that really has none."], "values": {"surface_energy_J_per_m2": 0.55, "ionisation_energy_eV": 5.1, "electron_affinity_eV": 2.46, "ionisation_energy_hse06_eV": 5.43, "electron_affinity_hse06_eV": 2.19, "gap_at_face_eV": 2.49, "filled_surface_states_above_valence_top_eV": 0.16, "tensile_surface_stress_averaged_over_directions_N_per_m": 0.5, "outer_atoms_move_out_from_slab_middle_A": {"S": -0.01}, "moment_within_spheres_of_topmost_atoms_μB": {"Gd": 6.96}, "their_moment_within_spheres_in_the_crystal_μB": {"Gd": 6.97}}, "structure": {"cell": {"a": 4.07, "c": 21.799}, "sites": [["K", "3a", 0, 0, 0], ["Gd", "3b", 0, 0, 0.5], ["S", "6c", 0, 0, 0.2353]], "relaxed_in": "r²SCAN+rVV10", "starting_structure": "a measured one from the Crystallography Open Database", "slab": {"atoms": 32, "thickness_A": 23.7, "surface_cell": {"a": 4.07, "b": 8.65, "gamma": 90.0}}}, "ground_state": {"method": "r²SCAN+rVV10", "program": "dft", "energy_above_hull_meV_per_atom": 0, "magnetic_order": "antiferromagnetic"}, "notes_on_the_results": {"notes": ["The remaining notes are on the crystal's structure and ground state.", "An estimate puts this formula's other structure higher. It rests on a stored DFT result in the DFT code's r²SCAN, shifted by a fit to the scale of the DFT code's r²SCAN+rVV10. Only the shift depends on a structure that a learned potential relaxed."]}, "run_times": {"this_property": ["The learned potential PET-OMat, first guess at the structure, which DFT may not use (8 atoms): 10 s on 4 vCPUs (AMD EPYC).", "The learned potential PET-OMat, screening and relaxations of candidate slabs, 3 runs (at most 96 atoms): from 34 s (1 face) to 2.7 min (13 faces) on 16 vCPUs, summing to 4.0 min.", "r²SCAN+rVV10 relaxation in a fixed cell, 6 runs (spin-polarised, cell with vacuum): from 30 s (24 atoms, 8 k-points, 4 steps) to 56 s (40 atoms, 6 k-points, 4 steps) on 16 vCPUs (AMD EPYC), summing to 4.3 min.", "r²SCAN+rVV10 single point, 10 runs (spin-polarised): from 6 s (16 atoms, 36 k-points) to 51 s (48 atoms, 9 k-points, cell with vacuum) on 16 vCPUs (AMD EPYC), summing to 4.8 min.", "r²SCAN+rVV10 single point, 2 runs (8 atoms, spin-polarised): 19 s (75 k-points) and 22 s (63 k-points) on 4 vCPUs (Intel Xeon).", "r²SCAN+rVV10 single point with band energies, 3 runs (spin-polarised, cell with vacuum): from 92 s (32 atoms, 15 k-points, bands at 26 k-points) to 1.9 min (48 atoms, 9 k-points, bands at 16 k-points) on 16 vCPUs (AMD EPYC), summing to 5.3 min.", "r²SCAN+rVV10 single point with band energies (8 atoms, 45 k-points, bands at 1 k-point, spin-polarised): 17 s on 4 vCPUs (Intel Xeon).", "HSE06 single point with band energies (8 atoms, 45 k-points, bands at 3 k-points, spin-polarised): 25 s on 16 vCPUs (AMD EPYC).", "HSE06 single point, 3 runs (spin-polarised, cell with vacuum): from 82 s (24 atoms, 4 k-points) to 1.7 min (32 atoms, 4 k-points) on 16 vCPUs (AMD EPYC), summing to 4.5 min.", "Together these used 6.3 vCPU-hours.", "These runs were for 3 cuts of its faces together."]}}